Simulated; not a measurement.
{"formula": "TiNbC", "space_group": "R-3m", "property": "orbital make-up of the electronic states", "method": {"name": "r²SCAN, with Löwdin's projections of the states", "program": "our DFT code", "known_error": "In our tests on 61 crystals, our DFT code and VASP agreed within 0.05 eV on a centre and 1 point on a share nine times in ten, but another choice of orbitals often changes a share by 10 to 60% of itself, and typically moves a centre by 0.1 eV, or by 0.3 for an early metal's d and 0.7 for a metal's p."}, "notes": ["Our DFT code projects the states on free atoms' orbitals, made orthogonal by Löwdin's method, and our own script averages over energy, so counts and shares are approximate.", "A shell's centre is the mean energy of the middle 80% of its filled states, over all its element's atoms, and its marks are the means around their 10% and 90% points. Its count includes its share of the bonds, so a formally empty shell has one too.", "Energies are from the Fermi level, and states are counted down to −17 eV. A shell may have gaps between its marks, so its centre is a mean and needn't be a level. Weight in a distant band can pull a mark far out, and the centre too.", "Densities of states are of both spins, and are converged to about 5%, except beside narrow peaks and in dips. Those at the Fermi level are averaged over about 0.1 eV, so beside a steep edge they take in its tail.", "The rest of the states lies in shells that aren't named, such as most elements' outer s, or in no orbital, as between the atoms. Most metals' empty p shells aren't projected on, so their neighbours' counts and shares take in part of that weight."], "structure": {"cell": {"a": 3.112, "c": 29.419}, "sites": [["Ti", "6c", 0, 0, 0.1233], ["Nb", "6c", 0, 0, 0.3772], ["C", "6c", 0, 0, 0.247]], "relaxed_in": "r²SCAN", "starting_structure": "a calculated one from the Alexandria database"}, "values": {"filled_shells": {"Ti 3d": {"electrons_per_atom": 2.8, "centre_eV": -2.33, "lower_mark_eV": -6.2, "upper_mark_eV": -0.5}, "Nb 4d": {"electrons_per_atom": 4.0, "centre_eV": -2.6, "lower_mark_eV": null, "upper_mark_eV": -0.5}, "C 2p": {"electrons_per_atom": 3.3, "centre_eV": -4.08, "lower_mark_eV": -5.4, "upper_mark_eV": -2.6}}, "states_at_the_fermi_level_per_eV_per_atom": 0.54, "mean_states_per_eV_per_atom_in_ranges_from_the_fermi_level": {"−1.5 to 0 eV": 0.66, "−0.3 to 0 eV": 0.6, "0 to 0.3 eV": 0.69, "0 to 1.5 eV": 0.68}, "shares_at_the_fermi_level_percent": {"Ti 3d": 47, "Nb 4d": 40, "C 2p": 6, "the rest": 7}, "states_at_the_fermi_level_per_eV_per_atom_of_its_element": {"Ti 3d": 0.76, "Nb 4d": 0.65, "C 2p": 0.094}}, "ground_state": {"method": "r²SCAN", "program": "our DFT code", "energy_above_hull_meV_per_atom": 70, "magnetic_order": "none"}, "notes_on_the_results": {"notes": ["Part of Nb 4d lies far down, among the s bands, which pull its lower mark down to −6.9 eV, so that isn't given as a value.", "Within 1.5 eV of the Fermi level the density of states, per eV and atom and averaged over about 0.1 eV, is highest (1.14) at −1.15 eV. It stays above half of that from −2.08 to −0.98 eV, which reaches beyond those 1.5 eV. Within 1.5 eV of the Fermi level it is lowest (0.33) at −0.80 eV."]}, "run_times": {"this_property": ["Our DFT code, r²SCAN single point with density of states (6 atoms, 13×13×13 k-mesh, 24×24×24 k-mesh for the density of states): 25 s on 16 vCPUs (AMD EPYC)."]}}